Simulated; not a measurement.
{"formula": "LaAuGa", "space_group": "P-6m2", "property": "plasma frequency and Fermi velocity", "method": {"name": "r²SCAN", "program": "The DFT code and BoltzTraP2 26.3.1", "known_error": "In our tests on 28 metals, its plasma frequencies missed the measured ones by 13% in the median and were mostly too high, most of all in the magnets Fe and FeSn, at 1.7 and 2.6 times the measured."}, "notes": ["BoltzTraP2 interpolated the bands from 720 irreducible k-points. The sums over the Fermi surface are at 300 K, without spin–orbit coupling. The plasma frequency is Drude's, unscreened. All electrons are taken to have one mean free path λ, which isn't calculated. Correlations that make electrons heavier are left out."], "structure": {"cell": {"a": 4.631, "c": 7.631}, "sites": [["La", "1a", 0, 0, 0], ["La", "1b", 0, 0, 0.5], ["Au", "2h", "1/3", "2/3", 0.2436], ["Ga", "2i", "2/3", "1/3", 0.2773]], "relaxed_in": "r²SCAN", "starting_structure": "a calculated one from the Alexandria database"}, "values": {"plasma_frequency_eV": 2.95, "rms_fermi_velocity_1e5_m_per_s": 4.0, "resistivity_times_mean_free_path_1e-16_ohm_m2": 26.7, "lowest_plasma_frequency_eV": 2.87, "highest_plasma_frequency_eV": 2.99, "resistivity_times_mean_free_path_along_best_axis_1e-16_ohm_m2": 22.2, "resistivity_times_mean_free_path_along_worst_axis_1e-16_ohm_m2": 29.7}, "ground_state": {"method": "r²SCAN", "program": "dft", "energy_above_hull_meV_per_atom": 22, "magnetic_order": "none"}, "notes_on_the_results": {"notes": ["The plasma frequency is 2.99 eV in the ab plane and 2.87 along c, with a root mean square of 2.95. On their own k-mesh, these sums have 0.49 states per eV and atom at the Fermi level.", "The resistivity times λ is 29.7 × 10⁻¹⁶ Ω m² in the ab plane and 22.2 along c, with a harmonic mean of 26.7.", "The remaining notes are on the crystal's structure and ground state.", "The crystal lies 22 meV per atom above another structure of this formula, one from Alexandria in space group Imm2."]}, "run_times": {"this_property": ["r²SCAN single point with band energies, 2 runs (6 atoms, 405 k-points): 12 s (bands at 56 k-points) and 17 s (bands at 120 k-points) on 4 vCPUs (AMD EPYC).", "r²SCAN single point with band energies, 5 runs (6 atoms, 405 k-points): from 9 s (bands at 320 k-points) to 20 s (bands at 720 k-points) on 16 vCPUs, summing to 65 s.", "BoltzTraP2, band interpolation and Boltzmann transport, 4 runs (6 atoms, 6 bands): from 5 s (56 irreducible k-points) to 15 s (720 irreducible k-points) on 4 vCPUs (AMD EPYC), summing to 35 s.", "Together these used 22 vCPU-minutes."]}}